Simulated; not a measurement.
{"formula": "SbI5Cl6", "space_group": "P-1", "property": "effective masses", "method": {"name": "r²SCAN+rVV10 without spin–orbit coupling or phonons, as the bare bands' conductivity masses, averaged over each edge's carriers at 300 K", "program": "The DFT code and BoltzTraP2 26.3.1"}, "notes": ["A carrier's mass is the harmonic mean over directions.", "The distance to the next band is the least at one k-point, among the states within 0.1 eV of the edge.", "Spin–orbit coupling on its heavy atoms can change the masses markedly.", "Values are capped at 50 mₑ. A heavier mass is only rough, and the interpolation's noise can make it far too light.", "Coordinates of k are in the reciprocal axes of the conventional cell."], "caution": "Some of these results are doubtful; see the notes after them.", "values": {"electron_mass_mₑ": 1.6, "electron_masses_by_direction_mₑ": {"at 21° from the normal to the ac plane": 0.98, "at 22° from [1−11]": 1.8, "at 18° from c": 3.4}, "electron_density_of_states_mass_mₑ": 2.4, "effective_density_of_conduction_states_at_300_K_per_cm3": 9.3e+19, "conduction_bottom_at": "near k = (−0.13, 0.12, 0.08)", "distance_to_the_next_conduction_band_eV": 0.72, "hole_mass_mₑ": 6.3, "hole_masses_by_direction_mₑ": {"at 9° from the normal to the ab plane": 3.1, "at 9° from a": 6.9, "normal to the ac plane": "over 50"}, "hole_density_of_states_mass_mₑ": 8.2, "effective_density_of_valence_states_at_300_K_per_cm3": 5.9e+20, "valence_top_at": "zone-boundary point k = (0.5, 0, 0)", "distance_to_the_next_valence_band_eV": 0.1}, "structure": {"cell": {"a": 7.601, "b": 7.601, "c": 8.011, "alpha": 89.38, "beta": 112.21, "gamma": 95.99}, "sites": [["Sb", "1a", 0, 0, 0], ["I", "1g", 0, 0.5, 0.5], ["I", "2i", 0.3803, 0.6131, 0.7624], ["I", "2i", 0.4439, 0.6697, 0.281], ["Cl", "2i", 0.0773, 0.3086, 0.0474], ["Cl", "2i", 0.2367, 0.9945, 0.8721], ["Cl", "2i", 0.2389, 0.9627, 0.3041]], "relaxed_in": "r²SCAN+rVV10", "starting_structure": "a calculated one from the Open Quantum Materials Database"}, "ground_state": {"method": "r²SCAN+rVV10", "program": "dft", "energy_above_hull_meV_per_atom": 0, "magnetic_order": "none"}, "notes_on_the_results": {"notes": ["Holes, whose edge lies at the zone-boundary point k = (0.5, 0, 0): 3.14 mₑ at 9° from the normal to the ab plane, 6.93 at 9° from a and 82 normal to the ac plane, with a harmonic mean of 6.32. Their density-of-states mass, with all bands and valleys, is 8.23 mₑ. At the edge's own wavevector, the next band lies 0.55 eV lower. Among the states within 0.1 eV of the edge, that vertical distance falls to about 0.10 eV.", "The remaining notes are on the crystal's structure and ground state.", "In our tests on crystals of molecules, so narrow a gap in r²SCAN+rVV10 was typically 25 to 40% narrower than HSE06's, which may itself be too narrow."], "on_the_method": {"known_error": "We have no test on crystals of molecules or on bands as narrow as its holes', whose masses depend strongly on the functional, and whose real carriers often hop as small polarons."}}, "run_times": {"this_property": ["r²SCAN+rVV10 single point with band energies, 5 runs (12 atoms, 3×3×3 k-mesh): from 12 s (bands at 320 k-points) to 56 s (bands at 251 k-points) on 16 vCPUs, summing to 2.0 min.", "r²SCAN+rVV10 single point with band energies (12 atoms, 3×3×3 k-mesh, bands at 2 k-points): 25 s on 4 vCPUs (Intel Xeon).", "BoltzTraP2, band interpolation and Boltzmann transport (12 atoms, 4 bands, 573 irreducible k-points): 7 s on 4 vCPUs (AMD EPYC).", "Together these used 34 vCPU-minutes."]}}